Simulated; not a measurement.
{"material": "amorphous SiO₂/largely crystalline HfO₂ with an oxide layer of 75% Ce and 25% Ac", "family": "dipole layers between amorphous silica and largely crystalline hafnia", "design": {"dopant": "Ac", "codopant": "Ce", "share": 75}, "added_cations_1e14_per_cm2": {"Ac": 1.81, "Ce": 5.44}, "method": "Learned potentials made this structure. NEP89 quenched the two films, and PET-MAD relaxed them, and then, with every mass set to 25 u, melted the middle of the stack at 5000 K, held it at 3200 K for 4.5 ps, cooled it to 1400 K in 9 ps and then to 100 K, and relaxed it. r²SCAN at 500 eV (PAW, Γ point, dipole correction) then relaxed it for up to 12 steps, towards 0.12 eV/Å. Atoms tagged 0 stayed where the potentials put them, and those tagged 2 moved as one body. The undoped stacks' and crystalline oxides' values were calculated beforehand in the DFT code, with the same PAW files. A threshold shift is the vacuum step of a blank, which is the same stack with a layer of HfO₂, less this stack's.", "check_against_measurements": "This method missed its check: for six elements, differences between mean shifts were 0.32 V off, where 0.25 was allowed and predicting no change gives 0.44. That supports a large change's direction, and not its size. The other quantities are unchecked. No measured shift was compared for Ac. No measured shift was compared for Ce.", "limits": "There is no silicon channel, gate metal or fixed charge, and the layer was put at the interface by hand. The potentials have no explicit long-range electrostatics. PET-MAD's energies favour large dipoles more than r²SCAN's do, so it probably exaggerates differences between layers. The slab's free faces can set its gap. The melt's height is fixed by an assumed volume for each oxide, which the added thickness mostly repeats.", "note": "This is one small glass. Its step scatters from glass to glass by 0.6 to 1.2 V, depending on the layer, so only the mean of many is a prediction. A state's shares are as the DFT code divides it among the atoms, and another division would give other shares.", "zero_of_the_shifts": "The blank only adds HfO₂ to HfO₂, which should shift nothing, yet its vacuum step lies 0.26 ± 0.05 V from that of the stack with no layer, for an unknown cause. So the zero of these shifts is unsure by about that much, and those from the blank were mostly more negative than the measured ones.", "threshold_shift_of_all_cells_V": {"mean": -0.595, "standard_error": 0.069, "cells": 121, "mean_from_the_stack_with_no_layer": -0.328}, "r2SCAN": {"vacuum_step_hafnia_less_silica_eV": -1.489, "slab_gap_eV": 1.256, "highest_filled_state_shares": {"O": 0.95, "Si": 0.03, "Hf": 0.0, "Ac": 0.02, "Ce": 0.0}, "lowest_empty_state_shares": {"O": 0.04, "Si": 0.0, "Hf": 0.0, "Ac": 0.0, "Ce": 0.96}, "threshold_shift_V": 0.151, "largest_force_left_eV_per_angstrom": 0.086, "dopants": {"Ac": {"effective_coordination_number": 5.55, "oxygen_bond_angstrom": 2.477, "share_of_its_oxygens_on_Si": 0.58, "share_of_its_oxygens_on_Hf": 0.5}, "Ce": {"effective_coordination_number": 5.33, "oxygen_bond_angstrom": 2.247, "share_of_its_oxygens_on_Si": 0.56, "share_of_its_oxygens_on_Hf": 0.44}}, "Si_O_Si_bridges": 36, "oxygens_on_one_Si": 24, "O_O_bonds": 0}, "structure_from_the_learned_potentials": {"cell_angstrom": [10.5, 10.5, 30.0], "elements": "O Si O O O O Si O O O Si O O O Si O O Si O Si O Si O O O Si O Si Si O Si Si O O O O Si O O O O O Si O O O O O Si Si Si Si O O O O O O O O Si O O Si Si Si O O Si O Si O Hf O O O Hf Hf Hf O O O Hf Hf O O O Hf Hf O O Hf O O O O Hf O O Hf Hf Hf O O O O O O Hf O Hf O O O O O Hf O Hf Hf O Hf O Hf O O O O O O Hf O Hf O O O O O Hf Hf O O O O O O O O Ac Ce Ac O O O O Ce Ce O O O Ce O Ce O O O Ce", "tags": "10101111011001011011101010001011110111000010000100101010010000010110110022222221112212211212111112211222112221112121212121212121221122121211121111111111111111111111111", "positions_angstrom": [[6.902, 1.59, 15.878], [9.276, 6.598, 8.846], [3.862, 10.136, 15.004], [2.996, 5.014, 5.129], [7.928, 6.2, 12.892], [6.475, 8.165, 11.987], [1.087, 8.296, 15.878], [10.408, 7.173, 15.874], [1.563, 6.036, 6.86], [8.855, 6.281, 10.38], [1.088, 0.38, 11.586], [9.256, 2.443, 7.414], [2.486, 1.594, 8.853], [1.828, 1.247, 12.753], [8.118, 1.306, 7.302], [10.288, 10.161, 12.194], [5.315, 5.78, 12.388], [5.619, 5.34, 8.4], [2.056, 9.724, 11.022], [3.602, 9.523, 10.567], [9.072, 9.78, 17.122], [3.418, 9.474, 7.383], [4.123, 7.965, 10.813], [8.483, 7.932, 8.328], [5.364, 3.626, 15.141], [4.455, 5.193, 5.832], [5.246, 6.572, 5.47], [1.819, 4.564, 6.196], [8.201, 4.475, 17.887], [4.248, 5.209, 7.49], [1.228, 2.658, 16.402], [1.469, 2.576, 9.676], [2.565, 7.614, 15.758], [9.865, 4.577, 12.266], [0.328, 7.123, 8.792], [4.552, 0.07, 11.338], [9.884, 9.766, 13.71], [2.127, 3.539, 10.781], [0.644, 3.569, 8.701], [4.739, 2.2, 7.546], [10.146, 8.079, 6.418], [4.772, 8.794, 6.807], [7.497, 7.771, 13.191], [6.522, 4.073, 7.881], [7.016, 1.912, 6.268], [3.622, 9.763, 8.986], [6.17, 6.789, 7.928], [4.877, 6.121, 15.65], [5.922, 2.996, 6.79], [5.887, 7.631, 6.554], [6.516, 2.514, 14.627], [8.675, 8.676, 6.902], [0.255, 2.676, 15.08], [8.685, 10.321, 6.951], [0.535, 1.488, 10.505], [0.257, 4.085, 6.093], [2.465, 3.141, 6.718], [6.598, 7.651, 14.53], [2.119, 8.528, 7.236], [7.323, 1.287, 8.717], [10.026, 3.853, 7.547], [3.101, 0.407, 6.65], [5.366, 3.873, 5.53], [5.714, 4.603, 11.241], [0.922, 7.451, 7.299], [8.599, 5.306, 11.65], [3.195, 3.422, 13.656], [9.201, 5.213, 7.947], [4.962, 7.467, 12.096], [5.315, 5.452, 9.942], [3.167, 1.871, 7.398], [7.318, 8.254, 6.064], [9.56, 2.374, 23.341], [8.205, 9.378, 24.802], [2.955, 5.874, 24.812], [8.205, 5.874, 24.803], [9.573, 5.873, 23.335], [6.904, 4.121, 24.441], [9.573, 9.375, 23.333], [9.403, 6.059, 21.187], [6.713, 5.043, 17.896], [6.724, 7.529, 18.938], [1.658, 7.624, 24.442], [6.91, 7.624, 24.433], [3.834, 5.889, 21.128], [8.147, 0.638, 22.851], [5.755, 2.376, 24.87], [10.417, 2.482, 19.543], [7.953, 7.735, 20.655], [2.897, 4.116, 22.861], [3.696, 4.85, 18.426], [1.65, 0.626, 24.449], [1.317, 1.252, 19.985], [4.203, 9.322, 21.228], [5.374, 4.088, 20.133], [7.962, 5.696, 15.588], [5.299, 9.243, 18.885], [0.503, 2.374, 24.871], [5.426, 4.122, 23.057], [6.422, 5.33, 14.492], [3.27, 4.113, 20.338], [4.321, 5.874, 23.339], [0.177, 4.122, 23.058], [5.765, 5.879, 24.861], [1.121, 4.166, 19.9], [9.397, 2.324, 21.272], [2.909, 7.626, 22.857], [5.425, 0.628, 23.057], [4.309, 2.376, 23.348], [3.727, 2.364, 21.164], [3.06, 0.515, 20.667], [6.834, 9.604, 20.228], [5.766, 9.373, 24.863], [1.153, 9.099, 17.296], [5.436, 7.626, 23.045], [9.366, 5.632, 17.777], [6.904, 0.627, 24.44], [9.061, 0.969, 19.097], [4.32, 9.376, 23.341], [4.422, 8.241, 15.34], [2.946, 2.377, 24.83], [2.898, 7.748, 20.744], [8.148, 4.115, 22.853], [7.211, 3.95, 20.974], [0.514, 5.878, 24.866], [4.154, 7.627, 19.142], [2.954, 9.377, 24.813], [0.484, 1.796, 17.546], [0.177, 0.628, 23.058], [2.896, 0.638, 22.862], [5.419, 5.912, 19.217], [6.756, 6.009, 20.873], [1.652, 4.121, 24.448], [8.197, 2.376, 24.82], [9.035, 0.45, 14.342], [0.188, 7.625, 23.048], [6.678, 2.079, 20.991], [8.16, 7.626, 22.848], [7.997, 0.661, 20.792], [10.429, 5.867, 19.53], [9.252, 9.422, 21.197], [0.513, 9.372, 24.864], [4.078, 0.266, 18.997], [0.652, 9.306, 14.631], [2.783, 2.387, 16.066], [1.22, 4.248, 16.89], [1.705, 9.381, 20.634], [1.407, 5.154, 14.385], [7.974, 7.76, 16.867], [8.938, 1.185, 16.358], [6.492, 1.335, 10.916], [7.518, 3.624, 13.984], [5.929, 1.553, 13.454], [8.857, 8.524, 13.453], [8.718, 3.41, 16.823], [10.058, 5.007, 15.38], [1.333, 3.588, 12.761], [9.342, 7.75, 19.168], [5.098, 3.163, 11.279], [7.347, 4.341, 11.223], [0.166, 9.577, 19.073], [1.444, 7.016, 19.599], [3.734, 1.343, 13.991], [4.178, 7.882, 13.395], [5.584, 8.89, 16.93], [8.593, 3.926, 19.407], [3.306, 4.689, 16.023]]}, "structure_after_r2SCAN": {"cell_angstrom": [10.5, 10.5, 30.0], "elements": "O Si O O O O Si O O O Si O O O Si O O Si O Si O Si O O O Si O Si Si O Si Si O O O O Si O O O O O Si O O O O O Si Si Si Si O O O O O O O O Si O O Si Si Si O O Si O Si O Hf O O O Hf Hf Hf O O O Hf Hf O O O Hf Hf O O Hf O O O O Hf O O Hf Hf Hf O O O O O O Hf O Hf O O O O O Hf O Hf Hf O Hf O Hf O O O O O O Hf O Hf O O O O O Hf Hf O O O O O O O O Ac Ce Ac O O O O Ce Ce O O O Ce O Ce O O O Ce", "tags": "10101111011001011011101010001011110111000010000100101010010000010110110022222221112212211212111112211222112221112121212121212121221122121211121111111111111111111111111", "positions_angstrom": [[6.88, 1.458, 15.899], [9.276, 6.598, 8.846], [3.781, 10.031, 15.07], [2.996, 5.014, 5.129], [7.933, 6.116, 12.895], [6.488, 8.115, 11.993], [1.078, 8.188, 15.904], [10.387, 7.074, 15.953], [1.563, 6.036, 6.86], [8.864, 6.25, 10.382], [1.085, 0.35, 11.575], [9.256, 2.443, 7.414], [2.486, 1.594, 8.853], [1.798, 1.239, 12.743], [8.118, 1.306, 7.302], [10.31, 10.094, 12.202], [5.318, 5.754, 12.395], [5.619, 5.34, 8.4], [2.052, 9.69, 11.024], [3.601, 9.486, 10.565], [9.099, 9.646, 17.178], [3.418, 9.474, 7.383], [4.118, 7.922, 10.804], [8.483, 7.932, 8.328], [5.347, 3.541, 15.246], [4.455, 5.193, 5.832], [5.246, 6.572, 5.47], [1.819, 4.564, 6.196], [8.108, 4.358, 17.915], [4.248, 5.209, 7.49], [1.186, 2.555, 16.442], [1.455, 2.558, 9.672], [2.543, 7.48, 15.764], [9.855, 4.488, 12.234], [0.328, 7.123, 8.792], [4.531, 0.005, 11.382], [9.909, 9.658, 13.707], [2.108, 3.512, 10.793], [0.644, 3.569, 8.701], [4.739, 2.2, 7.546], [10.146, 8.079, 6.418], [4.772, 8.794, 6.807], [7.499, 7.684, 13.192], [6.522, 4.073, 7.881], [7.016, 1.912, 6.268], [3.622, 9.763, 8.986], [6.17, 6.789, 7.928], [4.843, 6.03, 15.632], [5.922, 2.996, 6.79], [5.887, 7.631, 6.554], [6.453, 2.418, 14.686], [8.675, 8.676, 6.902], [0.23, 2.588, 15.113], [8.685, 10.321, 6.951], [0.535, 1.448, 10.485], [0.257, 4.085, 6.093], [2.465, 3.141, 6.718], [6.59, 7.558, 14.527], [2.119, 8.528, 7.236], [7.323, 1.287, 8.717], [10.026, 3.853, 7.547], [3.101, 0.407, 6.65], [5.366, 3.873, 5.53], [5.697, 4.571, 11.245], [0.922, 7.451, 7.299], [8.593, 5.245, 11.631], [3.188, 3.373, 13.768], [9.201, 5.213, 7.947], [4.964, 7.444, 12.091], [5.313, 5.424, 9.942], [3.167, 1.871, 7.398], [7.318, 8.254, 6.064], [9.42, 2.251, 23.362], [8.065, 9.254, 24.823], [2.814, 5.75, 24.833], [8.065, 5.75, 24.824], [9.433, 5.749, 23.356], [6.764, 3.998, 24.462], [9.433, 9.252, 23.354], [9.286, 5.936, 21.212], [6.638, 4.978, 17.897], [6.602, 7.429, 18.983], [1.518, 7.5, 24.462], [6.77, 7.501, 24.454], [3.7, 5.754, 21.138], [8.007, 0.514, 22.872], [5.615, 2.252, 24.89], [10.32, 2.36, 19.578], [7.842, 7.625, 20.678], [2.757, 3.993, 22.881], [3.611, 4.745, 18.388], [1.51, 0.502, 24.47], [1.204, 1.127, 20.011], [4.088, 9.195, 21.24], [5.254, 3.965, 20.12], [7.943, 5.598, 15.577], [5.179, 9.13, 18.926], [0.363, 2.251, 24.892], [5.286, 3.998, 23.078], [6.397, 5.233, 14.488], [3.166, 3.987, 20.326], [4.181, 5.751, 23.36], [0.037, 3.998, 23.079], [5.625, 5.756, 24.882], [1.007, 4.051, 19.898], [9.305, 2.192, 21.292], [2.769, 7.503, 22.878], [5.284, 0.505, 23.078], [4.168, 2.252, 23.369], [3.599, 2.251, 21.183], [2.946, 0.398, 20.683], [6.728, 9.508, 20.245], [5.626, 9.249, 24.884], [1.174, 9.03, 17.295], [5.296, 7.502, 23.066], [9.292, 5.498, 17.796], [6.763, 0.503, 24.461], [8.971, 0.851, 19.1], [4.18, 9.252, 23.362], [4.385, 8.144, 15.35], [2.806, 2.254, 24.85], [2.781, 7.623, 20.761], [8.007, 3.992, 22.874], [7.071, 3.834, 21.001], [0.373, 5.754, 24.886], [4.032, 7.509, 19.16], [2.814, 9.254, 24.834], [0.427, 1.694, 17.572], [0.037, 0.505, 23.079], [2.756, 0.514, 22.883], [5.313, 5.805, 19.229], [6.622, 5.892, 20.898], [1.512, 3.998, 24.469], [8.057, 2.252, 24.841], [9.069, 0.33, 14.378], [0.047, 7.501, 23.069], [6.575, 1.958, 21.018], [8.02, 7.503, 22.868], [7.901, 0.549, 20.807], [10.317, 5.752, 19.563], [9.129, 9.303, 21.218], [0.373, 9.248, 24.885], [3.964, 0.16, 19.017], [0.671, 9.159, 14.613], [2.738, 2.266, 16.116], [1.19, 4.141, 16.93], [1.604, 9.261, 20.619], [1.389, 5.098, 14.436], [7.874, 7.648, 16.905], [8.92, 1.078, 16.384], [6.464, 1.318, 10.916], [7.453, 3.508, 14.005], [5.816, 1.464, 13.534], [8.868, 8.429, 13.436], [8.633, 3.289, 16.859], [10.031, 4.925, 15.466], [1.364, 3.602, 12.773], [9.231, 7.626, 19.194], [5.044, 3.156, 11.343], [7.33, 4.294, 11.212], [0.07, 9.448, 19.05], [1.33, 6.892, 19.621], [3.666, 1.222, 14.028], [4.172, 7.862, 13.388], [5.503, 8.779, 16.967], [8.462, 3.813, 19.438], [3.276, 4.573, 16.008]]}, "run_times": ["melt and quench of 2 cells with the learned potential PET-MAD, 64 runs (167 atoms): 2,176 to 5,663 s each on 4 vCPUs (AMD EPYC, Intel Xeon).", "r²SCAN relaxation, 126 runs (167 atoms): 623 to 8,731 s each on 16 vCPUs (AMD EPYC, Intel Xeon).", "HSE06 single point, 4 runs (167 atoms): 1,169 to 1,828 s each on 16 vCPUs (AMD EPYC, Intel Xeon).", "r²SCAN relaxation, with no result as it passed its time limit: 21,604 s on 16 vCPUs (Intel Xeon)."]}